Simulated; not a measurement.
{"formula": "BaSr4H10", "space_group": "R-3m", "property": "Bader charges", "method": {"name": "r²SCAN, with Bader's analysis of the density", "program": "our DFT code", "known_error": "In our tests on over 100 crystals, our DFT code's and VASP's mean charges of an element differed by 0.01 e in the median, and by about 0.3 e at most, in perchlorates, where our DFT code's match a calculation with all the electrons."}, "notes": ["A Bader charge is not an oxidation state: in a salt it's usually smaller, and in an alloy it also counts how the atoms share the space.", "Our own script averages the atoms' charges, and gives any maximum of the density on a bond between two like atoms of a non-metal or metalloid to those atoms.", "The remaining notes are on the crystal's structure and ground state.", "The gap in r²SCAN is typically 20 to 30% too narrow, by our tests."], "structure": {"cell": {"a": 4.212, "c": 51.565}, "sites": [["Ba", "3a", 0, 0, 0], ["Sr", "6c", 0, 0, 0.1992], ["Sr", "6c", 0, 0, 0.4025], ["H", "6c", 0, 0, 0.0531], ["H", "6c", 0, 0, 0.1501], ["H", "6c", 0, 0, 0.2482], ["H", "6c", 0, 0, 0.3533], ["H", "6c", 0, 0, 0.4516]], "relaxed_in": "r²SCAN", "starting_structure": "a calculated one from the Alexandria database"}, "values": {"mean_charges_e": {"Ba": 1.45, "Sr": 1.53, "H": -0.76}, "mean_basin_volumes_Å3": {"Ba": 28.1, "Sr": 20.2, "H": 15.5}}, "ground_state": {"method": "r²SCAN", "program": "our DFT code", "energy_above_hull_meV_per_atom": 39, "magnetic_order": "none"}, "run_times": {"this_property": ["Our DFT code, r²SCAN single point with Bader charges (15 atoms, 196 k-points): 15 s on 4 vCPUs (Intel Xeon)."]}}